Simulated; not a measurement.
{"formula": "Ba2NbO(PO4)2F", "space_group": "P2_1", "property": "dielectric response", "method": {"name": "r²SCAN perturbation theory, at 0 K", "program": "dft", "known_error": "In our tests against measurements, in r²SCAN, electronic permittivities under 5, in transition metals' compounds, were typically 10% off (4 crystals), and static ones under 20 were 4% off (85, mostly measured at room temperature)."}, "notes": ["The indices and the reflectance, at normal incidence, hold well below the gap and above the vibrations, and the polarisability is by Clausius and Mossotti's relation. A single permittivity is a mean over directions, and the single index and the reflectance follow from the mean electronic permittivity. The principal indices are listed lowest first, and the birefringence is their spread.", "Tensors have x along a and y in the plane of a and b, and a Born tensor is that of the atom at its site's listed position, with a row for each direction of the field. An element's sites are numbered in the structure's order.", "The listed frequencies are harmonic, at Γ and transverse, with each degenerate set given once. Stability away from Γ wasn't calculated.", "The static permittivity is for a cell that keeps its shape, so it leaves out any part from a piezoelectric strain.", "The remaining notes are on the crystal's structure and ground state.", "In a wide-gap oxide of Ti, V, Nb, Ta, Mo or W, the gap in r²SCAN is typically 0 to 15% below the measured edge of absorption, by our tests."], "structure": {"cell": {"a": 7.099, "b": 7.197, "c": 9.028, "beta": 90.75}, "sites": [["Ba", "2a", 0.1694, 0, 0.0663], ["Ba", "2a", 0.1725, 0.2166, 0.5733], ["Nb", "2a", 0.4757, 0.3561, 0.2517], ["P", "2a", 0.3025, 0.7186, 0.4269], ["P", "2a", 0.3052, 0.5054, 0.9273], ["O", "2a", 0.1778, 0.5785, 0.5026], ["O", "2a", 0.1783, 0.642, 0.0049], ["O", "2a", 0.1885, 0.8758, 0.359], ["O", "2a", 0.1927, 0.3457, 0.8616], ["O", "2a", 0.2401, 0.2838, 0.2681], ["O", "2a", 0.4302, 0.6032, 0.8093], ["O", "2a", 0.4334, 0.6238, 0.3103], ["O", "2a", 0.4526, 0.8018, 0.5382], ["O", "2a", 0.4598, 0.4262, 0.0373], ["F", "2a", 0.2422, 0.9468, 0.7714]], "relaxed_in": "r²SCAN", "starting_structure": "a calculated one from the Materials Project"}, "values": {"static_permittivity": 9.7, "electronic_permittivity": 2.94, "ionic_permittivity": 6.76, "refractive_index": 1.71, "principal_refractive_indices": [1.694, 1.719, 1.73], "birefringence": 0.036, "reflectance_below_the_gap": 0.069, "electronic_polarisability_Å3_per_formula_unit": 21.6, "static_permittivity_tensor": [[8.09, 0, 0.26], [0, 10.2, 0], [0.26, 0, 10.8]], "electronic_permittivity_tensor": [[2.88, 0, 0.03], [0, 2.95, 0], [0.03, 0, 2.99]], "born_charges_e": [{"site": "Ba1", "mean": 2.72, "tensor": [[2.85, 0.08, 0.05], [-0.02, 2.74, 0.01], [-0.09, 0.13, 2.58]]}, {"site": "Ba2", "mean": 2.72, "tensor": [[2.86, 0.01, -0.13], [-0.05, 2.68, -0.03], [-0.04, -0.14, 2.62]]}, {"site": "Nb", "mean": 5.42, "tensor": [[4.33, -0.64, 0.49], [-0.02, 5.75, -0.7], [-0.26, 1.03, 6.19]]}, {"site": "P1", "mean": 3.8, "tensor": [[3.73, 0, 0.12], [-0.49, 3.77, 0.88], [0.54, 0.58, 3.91]]}, {"site": "P2", "mean": 3.85, "tensor": [[3.76, 0.22, -0.24], [0.26, 3.8, -0.87], [0.52, -0.58, 4.0]]}, {"site": "O1", "mean": -1.68, "tensor": [[-1.89, -0.32, 0.26], [-0.16, -1.92, 0.3], [0.05, 0.27, -1.25]]}, {"site": "O2", "mean": -1.72, "tensor": [[-1.91, 0.34, 0.26], [0.23, -1.98, -0.3], [0.08, -0.33, -1.26]]}, {"site": "O3", "mean": -1.77, "tensor": [[-1.68, 0.3, -0.22], [0.41, -1.93, 0.31], [-0.31, 0.36, -1.69]]}, {"site": "O4", "mean": -1.77, "tensor": [[-1.68, -0.37, -0.17], [-0.36, -1.92, -0.31], [-0.3, -0.35, -1.71]]}, {"site": "O5", "mean": -1.64, "tensor": [[-2.27, -0.58, 0.1], [-0.62, -1.29, -0.05], [0.17, -0.12, -1.36]]}, {"site": "O6", "mean": -2.12, "tensor": [[-1.65, -1.02, 0.63], [-1.04, -2.75, 0.99], [0.8, 1.29, -1.97]]}, {"site": "O7", "mean": -2.1, "tensor": [[-1.46, 0.61, 0.38], [0.77, -2.92, -1.03], [0.58, -1.25, -1.91]]}, {"site": "O8", "mean": -2.2, "tensor": [[-1.74, -0.39, -1.05], [-0.51, -1.44, -1.11], [-1.15, -0.73, -3.41]]}, {"site": "O9", "mean": -2.17, "tensor": [[-1.58, 0.26, -0.57], [0.42, -1.48, 1.24], [-0.74, 0.87, -3.45]]}, {"site": "F", "mean": -1.36, "tensor": [[-1.66, 0.39, 0.09], [0.5, -1.13, 0.08], [0.15, 0.13, -1.29]]}], "infrared_active_frequencies_cm-1": [58, 65, 72, 76, 77, 85, 89, 89, 97, 97, 102, 112, 113, 120, 124, 129, 135, 144, 145, 151, 154, 159, 174, 182, 184, 186, 189, 191, 203, 208, 211, 215, 222, 236, 239, 244, 249, 254, 256, 275, 285, 292, 297, 298, 311, 321, 342, 377, 378, 407, 407, 418, 436, 438, 453, 454, 479, 518, 525, 529, 543, 570, 584, 586, 596, 618, 622, 624, 627, 858, 858, 870, 871, 878, 961, 968, 971, 1003, 1042, 1053, 1057, 1060, 1107, 1121, 1127, 1130, 1147], "permittivity_that_each_adds": [0.36, 0.0, 0.0, 0.0, 0.0, 0.38, 0.01, 0.0, 0.29, 0.0, 0.01, 0.14, 0.14, 0.13, 0.6, 0.06, 0.0, 0.0, 0.05, 0.33, 0.34, 0.05, 0.12, 0.02, 0.01, 0.01, 0.01, 0.01, 0.62, 0.03, 0.0, 0.01, 0.09, 0.5, 0.01, 0.14, 0.04, 0.07, 0.06, 0.05, 0.07, 0.15, 0.07, 0.0, 0.05, 0.47, 0.17, 0.09, 0.01, 0.03, 0.08, 0.02, 0.03, 0.0, 0.01, 0.01, 0.01, 0.07, 0.01, 0.03, 0.0, 0.0, 0.0, 0.0, 0.01, 0.0, 0.05, 0.0, 0.0, 0.03, 0.0, 0.23, 0.11, 0.0, 0.06, 0.01, 0.0, 0.0, 0.0, 0.07, 0.01, 0.02, 0.0, 0.0, 0.06, 0.02, 0.0], "other_optical_frequencies_cm-1": [], "highest_polar_longitudinal_frequency_cm-1": 1176}, "ground_state": {"method": "r²SCAN", "program": "dft", "energy_above_hull_meV_per_atom": 0, "magnetic_order": "none"}, "notes_on_the_results": {"notes": ["Of the 6.76 that the ions add to the mean permittivity, 0.62 comes from the vibration at 203 cm⁻¹ (kinetic energy 51% O, 29% F and 11% Nb) and 0.60 from that at 124 cm⁻¹ (43% Ba, 24% O and 19% Nb). The lowest vibration that adds 0.1 or more is at 58 cm⁻¹ (56% Ba, 19% O and 16% Nb), and adds 0.36. The polar vibrations' mean frequency, weighted by what each adds and taken over inverse squares, is 139 cm⁻¹.", "The lowest optical vibration's kinetic energy is 56% Ba, 19% O and 16% Nb, and the highest one's 56% O and 44% P."]}, "run_times": {"this_property": ["r²SCAN DFPT Γ-point phonons, permittivity and Born charges with their ground state (30 atoms, 24 k-points, further k-points of its own for the field's response): 76 s on 16 vCPUs (AMD EPYC)."]}}